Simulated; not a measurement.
{"formula": "La2RuRhB2N2", "space_group": "P-4m2", "property": "orbital make-up of the electronic states", "method": {"name": "r²SCAN, with Löwdin's projections of the states", "program": "our DFT code", "known_error": "In our tests on 61 crystals, our DFT code and VASP agreed within 0.05 eV on a centre and 1 point on a share nine times in ten, but another choice of orbitals often changes a share by 10 to 60% of itself, and typically moves a centre by 0.1 eV, or by 0.3 for an early metal's d and 0.7 for a metal's p."}, "notes": ["Our DFT code projects the states on free atoms' orbitals, made orthogonal by Löwdin's method, and our own script averages over energy, so counts and shares are approximate.", "A shell's centre is the mean energy of the middle 80% of its filled states, over all its element's atoms, and its marks are the means around their 10% and 90% points. Its count includes its share of the bonds, so a formally empty shell has one too.", "What a shell has below the lowest energy that is counted, as in the 2s bands of N, O and F, is left out, so its count can be short.", "Energies are from the Fermi level, and states are counted down to −12 eV. A shell may have gaps between its marks, so its centre is a mean and needn't be a level. Weight in a distant band can pull a mark far out, and the centre too.", "Densities of states are of both spins, and are converged to about 5%, except beside narrow peaks and in dips. Those at the Fermi level are averaged over about 0.1 eV, so beside a steep edge they take in its tail.", "The rest of the states lies in shells that aren't named, such as most elements' outer s, or in no orbital, as between the atoms. Most metals' empty p shells aren't projected on, so their neighbours' counts and shares take in part of that weight.", "The d shell of La is wide enough to take in part of the neighbours' states, so its weight in the filled states and at the Fermi level can be too high.", "The f shell of La is empty in the free atom, so its count is mixed in from other states, and its weight in the filled states and at the Fermi level depends much on the projection."], "structure": {"cell": {"a": 3.839, "c": 7.623}, "sites": [["La", "2g", 0, 0.5, 0.3266], ["Ru", "1a", 0, 0, 0], ["Rh", "1b", 0.5, 0.5, 0], ["B", "2g", 0, 0.5, 0.8493], ["N", "2g", 0, 0.5, 0.6564]], "relaxed_in": "r²SCAN", "starting_structure": "a calculated one from the Open Quantum Materials Database"}, "values": {"filled_shells": {"La 5d": {"electrons_per_atom": 1.6, "centre_eV": -3.25, "lower_mark_eV": -6.3, "upper_mark_eV": -0.9}, "La 4f": {"electrons_per_atom": 0.2, "centre_eV": -2.44, "lower_mark_eV": -5.5, "upper_mark_eV": -0.8}, "Ru 4d": {"electrons_per_atom": 7.3, "centre_eV": -2.19, "lower_mark_eV": -5.4, "upper_mark_eV": -0.6}, "Rh 4d": {"electrons_per_atom": 8.2, "centre_eV": -2.84, "lower_mark_eV": -5.5, "upper_mark_eV": -0.9}, "B 2p": {"electrons_per_atom": 2.0, "centre_eV": -4.28, "lower_mark_eV": -6.0, "upper_mark_eV": -1.3}, "N 2p": {"electrons_per_atom": 3.9, "centre_eV": -3.75, "lower_mark_eV": -6.1, "upper_mark_eV": -1.5}}, "states_at_the_fermi_level_per_eV_per_atom": 0.29, "mean_states_per_eV_per_atom_in_ranges_from_the_fermi_level": {"−1.5 to 0 eV": 0.58, "−0.3 to 0 eV": 0.33, "0 to 0.3 eV": 0.28, "0 to 1.5 eV": 0.3}, "shares_at_the_fermi_level_percent": {"Ru 4d": 29, "Rh 4d": 21, "La 5d": 21, "B 2p": 14, "N 2p": 4, "La 4f": 3, "the rest": 8}, "states_at_the_fermi_level_per_eV_per_atom_of_its_element": {"La 5d": 0.24, "La 4f": 0.031, "Ru 4d": 0.67, "Rh 4d": 0.5, "B 2p": 0.17, "N 2p": 0.05}}, "ground_state": {"method": "r²SCAN", "program": "our DFT code", "energy_above_hull_meV_per_atom": 15, "magnetic_order": "none"}, "notes_on_the_results": {"notes": ["Within 1.5 eV of the Fermi level the density of states, per eV and atom and averaged over about 0.1 eV, is highest (0.97) at −1.10 eV. Within 1.5 eV of the Fermi level it is lowest (0.23) at +0.80 eV."]}, "run_times": {"this_property": ["Our DFT code, r²SCAN single point with density of states (8 atoms, 405 k-points, 2,601-point k-mesh for the density of states): 56 s on 4 vCPUs (AMD EPYC)."]}}